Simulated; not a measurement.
{"formula": "La5IrGe2", "space_group": "Pbam", "property": "plasma frequency and Fermi velocity", "method": {"name": "r²SCAN", "program": "The DFT code and BoltzTraP2 26.3.1", "known_error": "In our tests on 28 metals, its plasma frequencies missed the measured ones by 13% in the median and were mostly too high, most of all in the magnets Fe and FeSn, at 1.7 and 2.6 times the measured."}, "notes": ["BoltzTraP2 interpolated the bands from 1370 irreducible k-points. The sums over the Fermi surface are at 300 K, without spin–orbit coupling. The plasma frequency is Drude's, unscreened. All electrons are taken to have one mean free path λ, which isn't calculated. Correlations that make electrons heavier are left out.", "These are the figures of the magnetic order that is given, and can change much with that order."], "caution": "The crystal's structure or ground state is in some doubt; see the notes after the results.", "structure": {"cell": {"a": 8.114, "b": 12.727, "c": 4.549}, "sites": [["La", "2a", 0, 0, 0], ["La", "4g", 0.1599, 0.2891, 0], ["La", "4h", 0.1838, 0.5686, 0.5], ["Ir", "2c", 0, 0.5, 0], ["Ge", "4h", 0.0617, 0.8299, 0.5]], "relaxed_in": "r²SCAN", "starting_structure": "a calculated one from the Alexandria database"}, "values": {"plasma_frequency_eV": 1.73, "rms_fermi_velocity_1e5_m_per_s": 2.14, "resistivity_times_mean_free_path_1e-16_ohm_m2": 38.6, "lowest_plasma_frequency_eV": 1.13, "highest_plasma_frequency_eV": 2.44, "resistivity_times_mean_free_path_along_best_axis_1e-16_ohm_m2": 21.1, "resistivity_times_mean_free_path_along_worst_axis_1e-16_ohm_m2": 79.2, "spin_polarisation_of_current_percent": -9}, "ground_state": {"method": "r²SCAN", "program": "dft", "energy_above_hull_meV_per_atom": 15, "magnetic_order": "ferromagnetic", "kind_of_order_is_decided_in_this_method": false}, "notes_on_the_results": {"notes": ["The plasma frequency is 2.44 eV along c, 1.31 along a and 1.13 along b, with a root mean square of 1.73.", "The resistivity times λ is 21.1 × 10⁻¹⁶ Ω m² along c, 56.3 along a and 79.2 along b, with a harmonic mean of 38.6.", "The mean plasma frequency is 1.17 eV for the majority spin and 1.28 eV for the minority spin, which add in squares. In these sums the two spins have 0.31 and 0.43 states per eV and atom, with root-mean-square velocities of 2.23 and 2.07 × 10⁵ m/s. With one relaxation time, the current's spin polarisation is 9%, in favour of the minority spin.", "The remaining notes are on the crystal's structure and ground state.", "The crystal lies 15 meV per atom above another structure of this formula, one built by analogy with a form of Ce₅IrGe₂, in space group Pnma.", "The magnetic order is undecided, since a rougher run with opposed spins, which are slight within the atomic spheres, ended near or below parallel spins and wasn't followed up. DFT often gives a metal weak moments that the real one lacks, so this one's may not be real."]}, "run_times": {"this_property": ["r²SCAN single point with band energies, 11 runs (16 atoms, 192 k-points, spin-polarised): from 39 s (bands at 40 k-points) to 6.7 min (bands at 572 k-points) on 16 vCPUs, summing to 38 min.", "BoltzTraP2, band interpolation and Boltzmann transport, 5 runs (16 atoms): from 5 s (19 bands, 40 irreducible k-points) to 19 s (20 bands, 1,370 irreducible k-points) on 4 vCPUs (AMD EPYC), summing to 44 s.", "Together these used 10 vCPU-hours."]}}